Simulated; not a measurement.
{"formula": "Ba2NbS4", "space_group": "I4/mmm", "property": "magnetic moments under pressure", "method": {"name": "r²SCAN+rVV10, from cells of slightly less and more volume with the shape and atoms relaxed, at 0 K", "program": "dft", "known_error": "In our tests of r²SCAN on three strongly magnetic metals, the net moment's fall with pressure was within 12% of the measured one in two of them, but three times too small in YFe₂, and in 29 crystals whose d ln m/d ln V was 1 or more, another meta-GGA found no magnetic order in half, and typically differed by a factor of two in the rest."}, "notes": ["The remaining notes are on the crystal's structure and ground state.", "r²SCAN+rVV10 can give a metal moments that are too large, or that the real one lacks, and can choose the wrong order."], "values": {"log_moment_slope_with_log_volume": 0.92, "hydrostatic_bulk_modulus_GPa": 67.8}, "structure": {"cell": {"a": 4.793, "c": 15.812}, "sites": [["Ba", "4e", 0, 0, 0.357], ["Nb", "2a", 0, 0, 0], ["S", "4c", 0, 0.5, 0], ["S", "4e", 0, 0, 0.1621]], "relaxed_in": "r²SCAN+rVV10", "starting_structure": "a calculated one from the Alexandria database"}, "ground_state": {"method": "r²SCAN+rVV10", "program": "dft", "energy_above_hull_meV_per_atom": 15, "magnetic_order": "antiferromagnetic"}, "notes_on_the_results": {"notes": ["With 2% less and more volume (steps of 0.02 in ln V), and the shape and atoms relaxed, in the same magnetic order, the pressure changes by +1.42 and −1.29 GPa, which is a bulk modulus of 67.8 GPa. Each 1% of volume changes a by 0.30% and c by 0.40%.", "The integral of the spin density's size, which is 0.11 μB per atom, changes by −1.92% when squeezed and by +1.77% when stretched, so d ln m/d ln V is 0.92."]}, "run_times": {"this_property": ["r²SCAN+rVV10 relaxation in a fixed cell, 5 runs (14 atoms, 256 k-points, spin-polarised): from 10 s (2 steps) to 22 s (3 steps) on 16 vCPUs (AMD EPYC), summing to 86 s."]}}